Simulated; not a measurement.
{"formula": "SrZnSn2", "space_group": "P2_1/m", "property": "relaxed structure and formation energy", "method": {"name": "r²SCAN", "program": "dft", "known_error": "On alloys and other crystals with few anions or none in our tests, it missed measured formation enthalpies by 0.05 eV per atom and volumes by 1.5% on average. Its competing phases and elements may have used one too. Put on one zero, their energies agreed within 0.13 meV per atom in nine of ten, but about one magnetic run in fifty ended in another state."}, "notes": ["A learned potential took the relaxation's first steps, and DFT finished it. No distortion of lower symmetry was looked for, except any that an order of spins or orbitals brings, so the crystal may be unstable against one.", "The values with spin–orbit coupling rest on a further run, with no atom moved. All the others leave it out.", "The hull is built from a list of measured and predicted phases of these elements, in the same method. Most of those were relaxed by a learned potential and then loosely by DFT, which in a few left the potential's cell as it was.", "The states at the Fermi level are averaged over about 0.1 eV.", "A label such as Sn1 counts that element's sites, in the structure's order.", "The formation energy is relative to fcc Sr (ferromagnetic in r²SCAN, unlike the real metal; the moments lower that metal by about 8 meV per Sr atom), hcp Zn and grey Sn.", "Our list of phases has no other structure of this formula, so none was compared.", "r²SCAN puts grey tin, the reference for Sn, about 0.1 eV per atom too far below white tin, the metal (against the real difference in Mehl et al., arXiv:2010.07168). So a metal's formation energy can be about 0.1 eV too high for each Sn atom, as our fit to measured intermetallics also finds, with a wide scatter. That changes its energy above the hull only where elemental Sn is a competing phase."], "structure": {"cell": {"a": 4.98, "b": 4.545, "c": 9.962, "beta": 104.06}, "sites": [["Sr", "2e", 0.1331, 0.25, 0.212], ["Zn", "2e", 0.3426, 0.25, 0.6549], ["Sn", "2e", 0.3732, 0.25, 0.922], ["Sn", "2e", 0.7615, 0.25, 0.5046]], "relaxed_in": "r²SCAN", "before_relaxation": {"source": "a calculated one from the Alexandria database", "space_group": "P2_1/m", "cell": {"a": 4.89, "b": 4.633, "c": 10.1, "beta": 103.56}, "sites": [["Sr", "2e", 0.134, 0.25, 0.2143], ["Zn", "2e", 0.3486, 0.25, 0.661], ["Sn", "2e", 0.361, 0.25, 0.9257], ["Sn", "2e", 0.7622, 0.25, 0.5009]]}}, "values": {"formation_energy_eV_per_atom": -0.463, "energy_above_hull_meV_per_atom": 14, "cohesive_energy_eV_per_atom": 2.91, "band_gap_eV": 0.0, "states_at_fermi_level_per_eV_per_atom": 0.23, "unenhanced_sommerfeld_coefficient_mJ_per_K2_per_mol_of_atoms": 0.54, "density_g_per_cm3": 5.93, "volume_Å3_per_atom": 27.34, "magnetic_order": "none", "formation_energy_with_spin_orbit_eV_per_atom": -0.463, "band_gap_with_spin_orbit_eV": 0.0, "states_at_fermi_level_with_spin_orbit_per_eV_per_atom": 0.23, "dimensions_of_bonding": 3, "is_polar": false, "nearest_neighbours_Å": {"Zn–Sn": 2.63, "Sr–Sn": 3.38}, "neighbours": {"Sr": "9 Sn at 3.38 to 3.82 Å and 4 Zn (2 at 3.47 and 2 at 3.75 Å) [1 more Sn at 4.17 Å]", "Zn": "5 Sn at 2.63 to 2.92 Å and 4 Sr (2 at 3.47 and 2 at 3.75 Å)", "Sn1": "1 Zn at 2.63 Å, 2 Sn at 2.87 Å and 5 Sr (1 at 3.38, 2 at 3.42 and 2 at 3.82 Å) [1 more Sr at 4.17 Å]", "Sn2": "4 Zn (2 at 2.75, 1 at 2.85 and 1 at 2.92 Å), 4 Sn (2 at 3.30 and 2 at 3.44 Å) and 4 Sr (2 at 3.56, 1 at 3.72 and 1 at 3.81 Å) [distorted cuboctahedron]"}, "lowest_mixture_of_other_formulas": [{"formula": "SrZn2Sn2", "space_group": "P2_1/m", "share_of_atoms": 0.625, "formation_energy_eV_per_atom": -0.401, "structure_is_from": "the Materials Project"}, {"formula": "SrSn2", "space_group": "P6_3mc", "share_of_atoms": 0.375, "formation_energy_eV_per_atom": -0.604, "structure_is_by_analogy": true}], "energy_above_that_mixture_meV_per_atom": 14}, "notes_on_the_results": {"notes": ["The relaxed crystal is itself among the listed phases, one from Alexandria.", "No moments survive from a start with parallel spins.", "Its electrons could fill whole bands, but these overlap the next by at least 1.20 eV."]}, "run_times": {"relaxation_and_ground_state": ["The learned potential PET-MAD, first guess at the structure, which DFT may not use (8 atoms): 15 s on 4 vCPUs (AMD EPYC).", "r²SCAN single point, 3 runs (8 atoms): from 13 s (144 k-points, light settings) to 23 s (144 k-points, spin-polarised, light settings) on 4 vCPUs (AMD EPYC), summing to 51 s.", "r²SCAN single point (8 atoms, 384 k-points): 11 s on 16 vCPUs (AMD EPYC).", "r²SCAN relaxation (8 atoms, 168 k-points, 8 steps): 18 s on 16 vCPUs (AMD EPYC).", "r²SCAN single point with band energies (8 atoms, 224 k-points, bands at 316 k-points): 20 s on 16 vCPUs (AMD EPYC).", "r²SCAN single point with density of states (8 atoms, 96 k-points, 768-point k-mesh for the density of states): 15 s on 16 vCPUs (AMD EPYC).", "r²SCAN+SOC single point with density of states (8 atoms, 96 k-points, 768-point k-mesh for the density of states): 36 s on 16 vCPUs (AMD EPYC).", "Together these used 31 vCPU-minutes."]}}